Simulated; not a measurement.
{"formula": "Ca2CI", "space_group": "P2/m", "property": "relaxed structure and formation energy", "method": {"name": "r²SCAN+rVV10", "program": "dft"}, "notes": ["A learned potential took the relaxation's first steps, and DFT finished it. No distortion of lower symmetry was looked for, except any that an order of spins or orbitals brings, so the crystal may be unstable against one.", "The values with spin–orbit coupling rest on a further run, with no atom moved. All the others leave it out.", "The hull is built from a list of measured and predicted phases of these elements, in the same method. Most of those were relaxed by a learned potential and then loosely by DFT, which in a few left the potential's cell as it was.", "The states at the Fermi level are averaged over about 0.1 eV.", "A label such as Ca1 counts that element's sites, in the structure's order.", "Our list of phases has no other structure of this formula, so none was compared."], "structure": {"cell": {"a": 7.36, "b": 3.933, "c": 7.961, "beta": 111.46}, "sites": [["Ca", "2m", 0.219, 0, 0.699], ["Ca", "2n", 0.3039, 0.5, 0.319], ["C", "2m", 0.4454, 0, 0.55], ["I", "1a", 0, 0, 0], ["I", "1e", 0.5, 0.5, 0]], "relaxed_in": "r²SCAN+rVV10", "before_relaxation": {"source": "a calculated one from the Alexandria database", "space_group": "P2/m", "cell": {"a": 7.425, "b": 3.959, "c": 8.07, "beta": 111.22}, "sites": [["Ca", "2m", 0.2191, 0, 0.697], ["Ca", "2n", 0.3038, 0.5, 0.3205], ["C", "2m", 0.4452, 0, 0.5495], ["I", "1a", 0, 0, 0], ["I", "1e", 0.5, 0.5, 0]]}}, "values": {"formation_energy_eV_per_atom": -0.753, "energy_above_hull_meV_per_atom": 64, "cohesive_energy_eV_per_atom": 4.15, "band_gap_eV": 0.0, "states_at_fermi_level_per_eV_per_atom": 0.47, "unenhanced_sommerfeld_coefficient_mJ_per_K2_per_mol_of_atoms": 1.12, "density_g_per_cm3": 3.39, "volume_Å3_per_atom": 26.81, "magnetic_order": "none", "formation_energy_with_spin_orbit_eV_per_atom": -0.745, "band_gap_with_spin_orbit_eV": 0.0, "states_at_fermi_level_with_spin_orbit_per_eV_per_atom": 0.47, "dimensions_of_bonding": 3, "is_polar": false, "nearest_neighbours_Å": {"C–C": 1.32, "Ca–C": 2.37, "Ca–I": 3.2}, "neighbours": {"Ca1": "1 C at 2.37 Å and 3 I (2 at 3.20 and 1 at 3.34 Å) [CaCI₃, all to one side, with angles of 76, 79, 90 and 166°]", "Ca2": "4 C (2 at 2.63 and 2 at 2.64 Å), 1 Ca at 3.25 Å and 3 I (2 at 3.34 and 1 at 3.35 Å)", "C": "1 C at 1.32 Å and 5 Ca (1 at 2.37, 2 at 2.63 and 2 at 2.64 Å)", "I1": "6 Ca at 3.34 Å", "I2": "6 Ca (4 at 3.20 and 2 at 3.35 Å)"}, "lowest_mixture_of_other_formulas": [{"formula": "Ca2C3", "space_group": "C2/m", "share_of_atoms": 0.417, "formation_energy_eV_per_atom": -0.296, "structure_is_from": "our own calculations"}, {"formula": "CaI2", "space_group": "P-3m1", "share_of_atoms": 0.375, "formation_energy_eV_per_atom": -1.849, "structure_is_from": "the Materials Project"}, {"formula": "Ca", "share_of_atoms": 0.208}], "energy_above_that_mixture_meV_per_atom": 64}, "notes_on_the_results": {"notes": ["Through its 1 C and 3 I, Ca1 shares edges with 5 Ca, and corners with 9 Ca (Ca–C/I–Ca 76 to 180°). Through its 4 C and 3 I, Ca2 shares faces with 3 Ca, edges with 7 Ca, and corners with 7 Ca.", "The formation energy is relative to fcc Ca, graphite and solid I₂.", "No lower state came from starting with parallel or opposed spins."], "on_the_method": {"known_error": "On compounds with a large volume per atom in our tests, it missed measured formation enthalpies by 0.06 eV per atom and volumes by 1.7% on average. Its competing phases and elements may have used any of our builds. Put on one zero, their energies agreed within 0.13 meV per atom in nine of ten, but about one magnetic run in fifty ended in another state."}}, "run_times": {"relaxation_and_ground_state": ["The learned potential PET-MAD, first guess at the structure, which DFT may not use (8 atoms): 13 s on 4 vCPUs (AMD EPYC).", "r²SCAN+rVV10 single point, 3 runs (8 atoms): from 11 s (144 k-points, light settings) to 16 s (50 k-points, spin-polarised) on 4 vCPUs (Intel Xeon), summing to 38 s.", "r²SCAN+rVV10 single point, 8 runs: from 7 s to 26 s (both of those: 8 atoms, 144 k-points, spin-polarised, light settings) on 16 vCPUs (Intel Xeon), summing to 2.2 min.", "r²SCAN+rVV10 relaxation (8 atoms, 180 k-points, 6 steps): 13 s on 16 vCPUs (Intel Xeon).", "r²SCAN+rVV10 single point with band energies (8 atoms, 200 k-points, bands at 302 k-points): 17 s on 16 vCPUs (Intel Xeon).", "r²SCAN+rVV10 single point with density of states (8 atoms, 96 k-points, 768-point k-mesh for the density of states): 18 s on 16 vCPUs (Intel Xeon).", "r²SCAN+rVV10+SOC single point with density of states (8 atoms, 96 k-points, 768-point k-mesh for the density of states): 41 s on 16 vCPUs (Intel Xeon).", "Together these used 62 vCPU-minutes."]}}